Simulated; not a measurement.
{"formula": "Ni7Ge4", "space_group": "P-6m2", "property": "plasma frequency and Fermi velocity", "method": {"name": "r²SCAN", "program": "The DFT code and BoltzTraP2 26.3.1", "known_error": "In our tests on 28 metals, its plasma frequencies missed the measured ones by 13% in the median and were mostly too high, most of all in the magnets Fe and FeSn, at 1.7 and 2.6 times the measured."}, "notes": ["BoltzTraP2 interpolated the bands from 756 irreducible k-points. The sums over the Fermi surface are at 300 K, without spin–orbit coupling. The plasma frequency is Drude's, unscreened. All electrons are taken to have one mean free path λ, which isn't calculated. Correlations that make electrons heavier are left out."], "caution": "The crystal's structure or ground state is in some doubt; see the notes after the results.", "structure": {"cell": {"a": 3.936, "c": 9.93}, "sites": [["Ni", "1a", 0, 0, 0], ["Ni", "2h", "1/3", "2/3", 0.127], ["Ni", "2h", "1/3", "2/3", 0.3791], ["Ni", "2i", "2/3", "1/3", 0.2554], ["Ge", "1e", "2/3", "1/3", 0], ["Ge", "1f", "2/3", "1/3", 0.5], ["Ge", "2g", 0, 0, 0.2559]], "relaxed_in": "r²SCAN", "starting_structure": "a calculated one from the Alexandria database"}, "values": {"plasma_frequency_eV": 4.82, "rms_fermi_velocity_1e5_m_per_s": 4.02, "resistivity_times_mean_free_path_1e-16_ohm_m2": 9.82, "lowest_plasma_frequency_eV": 3.39, "highest_plasma_frequency_eV": 5.4, "resistivity_times_mean_free_path_along_best_axis_1e-16_ohm_m2": 8.15, "resistivity_times_mean_free_path_along_worst_axis_1e-16_ohm_m2": 16.6}, "ground_state": {"method": "r²SCAN", "program": "dft", "energy_above_hull_meV_per_atom": 46, "magnetic_order": "none"}, "notes_on_the_results": {"notes": ["The plasma frequency is 5.40 eV in the ab plane and 3.39 along c, with a root mean square of 4.82. On their own k-mesh, these sums have 0.67 states per eV and atom at the Fermi level.", "The resistivity times λ is 8.15 × 10⁻¹⁶ Ω m² in the ab plane and 16.6 along c, with a harmonic mean of 9.82.", "The remaining notes are on the crystal's structure and ground state.", "Another structure of this formula, one from the Materials Project in space group Imm2, lies 20 meV per atom below the crystal."]}, "run_times": {"this_property": ["r²SCAN single point with band energies (11 atoms, 400 k-points, bands at 57 k-points): 30 s on 4 vCPUs (AMD EPYC).", "r²SCAN single point with band energies, 6 runs (11 atoms, 400 k-points): from 13 s (bands at 132 k-points) to 42 s (bands at 756 k-points) on 16 vCPUs (AMD EPYC), summing to 2.8 min.", "BoltzTraP2, band interpolation and Boltzmann transport, 4 runs (11 atoms, 8 bands): from 9 s (57 irreducible k-points) to 13 s (756 irreducible k-points) on 4 vCPUs (Intel Xeon), summing to 43 s.", "Together these used 50 vCPU-minutes."]}}